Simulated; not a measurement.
{"formula": "ZrTiCo", "space_group": "Imma", "property": "magnetocrystalline anisotropy and orbital moments", "method": {"name": "r²SCAN with spin–orbit coupling, in the projected form, by second variation, summed by tetrahedra, without the spins' canting", "program": "dft", "known_error": "On 20 ferromagnetic metals in our tests, given their measured structures and orders, it had the measured easy direction for 16 and the anisotropy constant within a factor of two for 10, but another order can reverse its sign. r²SCAN has no unique form for spins that can tilt. On 60 random magnets with small cells, in the DFT code but with smearing, older PAW data and coarser k-meshes, the spin–orbit part in its multicollinear form, which we trust less, differed from the projected form's by a median of 21%, and had the other sign for 6."}, "notes": ["The anisotropy is for 0 K, and includes the dipolar energy. We haven't tested the orbital moments against measurements.", "The remaining notes are on the crystal's structure and ground state.", "r²SCAN puts the magnetic metals Cr, Fe and Co too low in energy beside many of their compounds, so one that has been made can seem unstable, most of all where that element is among its competing phases."], "caution": "The crystal's structure or ground state is in some doubt; see the notes after the results.", "structure": {"cell": {"a": 5.31, "b": 5.46, "c": 6.674}, "sites": [["Zr", "4e", 0, 0.25, 0.609], ["Ti", "4a", 0, 0, 0], ["Co", "4c", 0.25, 0.25, 0.25]], "relaxed_in": "r²SCAN", "starting_structure": "a calculated one from the Alexandria database"}, "values": {"anisotropy_constant_MJ_per_m3": 0.011, "anisotropy_energy_meV_per_magnetic_atom": 0.0033, "easy_axis": "b", "hard_axis": "c", "direction_is_clear_of_the_k_point_error": true, "orbital_moments_μB": {"spins along b": {"Co": 0.023}, "spins along a": {"Co": 0.025}}}, "ground_state": {"method": "r²SCAN", "program": "dft", "energy_above_hull_meV_per_atom": 62, "magnetic_order": "antiferromagnetic", "kind_of_order_is_decided_in_this_method": false}, "notes_on_the_results": {"notes": ["In the calculated order, spins are opposed in all of the Co–Co pairs at 2.66 Å. The real crystal's pattern can be another.", "Spin–orbit coupling is added to the collinear state by second variation. In r²SCAN the spin moments within atomic spheres are Co ±0.56 μB.", "The easiest direction is b. Spins along a cost 0.0033 meV per magnetic atom more, and along c, the hardest, 0.0128. The barrier between the first two is K = 0.0110 MJ/m³, to within about 0.0033 from the k-points and how they are summed.", "In meV per magnetic atom, the energy along a less that along b is made of +0.0020 from spin–orbit coupling in second variation with smearing, −0.0003 from removing the smearing and +0.0017 from the dipolar fields between the atoms (without a sample's shape). Half the change in each element's spin–orbit energy is Zr +0.0037, Ti −0.0025, Co +0.0006. That splits what two elements cause together equally between them, and would add up to the first part if second order were exact.", "Orbital moments are means over a site's atoms, projected on orthogonalised (Löwdin) atomic orbitals, in second variation, and positive where parallel to the atom's spin.", "The dipolar part is summed over the spin density of the run without spin–orbit coupling. It leaves out each atom's field on itself, taking an atom to be all the points that lie nearest to it. With touching spheres as the atoms, it would be +0.0014 meV per magnetic atom, in place of +0.0017.", "In its projected form, r²SCAN sees the spin density only along the direction that is being tested, so a tilt of the spins away from that direction has no exchange field. Symmetry lets the spins cant when they lie along some of these directions. The projected form leaves out the energy of that canting, which can exceed the whole anisotropy, and reverse its sign.", "The moments in this calculation differ from the ground state's by up to 0.12 μB, so it may be in another electronic state, with another anisotropy.", "The finest k-mesh has 1,728 points. The directions' energies are summed on it by tetrahedra, which have no smearing but converge more slowly with the k-mesh. The density, the spin and orbital moments and the elements' shares have a Gaussian smearing of 0.1 eV. The PAW data and the cutoff, of 561 eV, are the defaults of the DFT code.", "The remaining notes are on the crystal's structure and ground state.", "The magnetic order is undecided, since the lowest states are too close to rank with confidence. DFT often gives a metal weak moments that the real one lacks, so this one's may not be real."]}, "run_times": {"this_property": ["r²SCAN single point (12 atoms, 216 k-points, spin-polarised): 78 s on 4 vCPUs (Intel Xeon).", "NumPy and SciPy, dipolar sum over the spin density: 8 s on 4 vCPUs (Intel Xeon).", "r²SCAN single point with force-theorem magnetic anisotropy, continued from the converged state (12 atoms, 216 k-points, 1,728-point k-mesh for the non-self-consistent bands, spin-polarised): 6.7 min on 4 vCPUs (Intel Xeon).", "Together these used 33 vCPU-minutes."]}}